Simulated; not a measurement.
{"formula": "Ni4IrPt3", "space_group": "C2/m", "property": "magnetic moments under pressure", "method": {"name": "r²SCAN, from cells of slightly less and more volume with the shape and atoms relaxed, at 0 K", "program": "dft", "known_error": "In our tests of r²SCAN on three strongly magnetic metals, the net moment's fall with pressure was within 12% of the measured one in two of them, but three times too small in YFe₂, and in 29 crystals whose d ln m/d ln V was 1 or more, another meta-GGA found no magnetic order in half, and typically differed by a factor of two in the rest."}, "notes": ["The values leave out spin–orbit coupling.", "The remaining notes are on the crystal's structure and ground state.", "The magnetic orders were compared without spin–orbit coupling, which is strong on Ir, and can change which is lowest.", "r²SCAN can give a metal moments that are too large, or that the real one lacks, and can choose the wrong order."], "structure": {"cell": {"a": 8.112, "b": 3.809, "c": 7.627, "beta": 118.05}, "sites": [["Ni", "4i", 0.2506, 0, 0.8779], ["Ni", "4i", 0.25, 0, 0.3723], ["Ir", "2a", 0, 0, 0], ["Pt", "2c", 0, 0, 0.5], ["Pt", "4i", 0.4984, 0, 0.7523]], "relaxed_in": "r²SCAN", "starting_structure": "a calculated one from the Alexandria database"}, "values": {"log_moment_slope_with_log_volume": 1.31, "hydrostatic_bulk_modulus_GPa": 240}, "ground_state": {"method": "r²SCAN", "program": "dft", "energy_above_hull_meV_per_atom": 33, "magnetic_order": "ferromagnetic"}, "notes_on_the_results": {"notes": ["With 2% less and more volume (steps of 0.02 in ln V), and the shape and atoms relaxed, in the same magnetic order, the pressure changes by +5.05 and −4.55 GPa, which is a bulk modulus of 240 GPa. Each 1% of volume changes a by 0.39%, b by 0.29% and c by 0.29%, and the angles too.", "The integral of the spin density's size, which is 0.78 μB per atom, changes by −2.72% when squeezed and by +2.52% when stretched, so d ln m/d ln V is 1.31. The net moment changes by −0.140 and +0.130 μB per formula unit."]}, "run_times": {"this_property": ["r²SCAN relaxation in a fixed cell, 9 runs (8 atoms, 882 k-points, spin-polarised): from 32 s (3 steps) to 90 s (2 steps) on 16 vCPUs, summing to 9.9 min."]}}